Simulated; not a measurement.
{"formula": "Ru2ZrGe", "space_group": "Fm-3m", "property": "infrared spectrum", "method": {"name": "r²SCAN, from the harmonic vibrations at Γ and the Born charges", "program": "dft", "known_error": "In our tests of r²SCAN on 200 measured infrared and Raman lines of 41 crystals, half of the frequencies were within 1.6% and nine in ten within 7%, soft ones worst, but no intensity was compared with a measurement."}, "notes": ["By symmetry, the optical modes are T2g, seen in Raman spectra alone; and 2T1u, seen in infrared spectra alone.", "Only a few kinds of bond are examined in naming a mode's motion, so it may also stretch others.", "The lines are at their harmonic, transverse frequencies. Stability away from Γ wasn't calculated. Intensities are areas, averaged over directions and for a mole of the formula as it's written. A relative one has the largest as 100, and is null where symmetry forbids the line. Only the main shares of the kinetic energy are given.", "The remaining notes are on the crystal's structure and ground state.", "In an intermetallic compound, boride, carbide or silicide of a transition metal, the gap in r²SCAN can be too wide as well as too narrow."], "caution": "Some of these results are doubtful; see the notes after them.", "values": {"infrared_active_lines": 2, "strongest_line_cm-1": null}, "structure": {"cell": {"a": 6.245}, "sites": [["Ru", "8c", 0.25, 0.25, 0.25], ["Zr", "4a", 0, 0, 0], ["Ge", "4b", 0.5, 0.5, 0.5]], "relaxed_in": "r²SCAN", "starting_structure": "a calculated one from the Materials Project"}, "ground_state": {"method": "r²SCAN", "program": "dft", "energy_above_hull_meV_per_atom": 0, "magnetic_order": "none"}, "notes_on_the_results": {"notes": ["In r²SCAN the least direct gap is only 0.21 eV, under our limit of 0.3 eV, below which the response to a field may not be converged. So the spectrum's numbers are only as calculated, and none but the number of lines counts as a value.", "The second strongest line, at 172 cm⁻¹, is 91% as strong as the strongest, so a small error could make them change places.", "The Born charges, as means over directions and each element's atoms, are −5.25 for Ru, 6.06 for Zr and 4.45 for Ge. A flat surface's strongest phonon polariton, at which the permittivity is −1, lies at 270 cm⁻¹.", "The highest longitudinal wave lies at 271 cm⁻¹."]}, "run_times": {"this_property": ["r²SCAN DFPT Γ-point phonons, permittivity and Born charges with their ground state (4 atoms, 9×9×9 k-mesh, 22×22×22 k-mesh for the density and further k-points of its own for the field's response): 56 s on 4 vCPUs (AMD EPYC)."]}}